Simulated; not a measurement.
{"formula": "RbCeMnSe3", "space_group": "Cmcm", "property": "band gap and magnetic moments under pressure", "method": {"name": "r²SCAN+rVV10, from cells of slightly less and more volume with the shape and atoms relaxed, at 0 K", "program": "dft", "known_error": "In our tests of r²SCAN on nine mostly stiff crystals without moments, the gap's dE/d ln V was on average 1.0 eV from the measured one and its dE/dP 7 meV per GPa, though a soft crystal's error per GPa can be many times that, and those tests say nothing of a magnet's slopes."}, "notes": ["The remaining notes are on the crystal's structure and ground state.", "r²SCAN leaves the 4f electron of trivalent Ce at the Fermi level, which can make an insulator a metal. A partly filled 4f shell has several states in r²SCAN, and a calculation can end in one that is up to 0.1 eV per atom above the lowest.", "r²SCAN+rVV10 can choose the wrong magnetic order, or give one to a crystal that really has none."], "caution": "The crystal's structure or ground state is in some doubt; see the notes after the results.", "values": {"gap_slope_with_pressure_meV_per_GPa": -86.8, "gap_slope_with_log_volume_eV": 1.99, "least_direct_gap_slope_with_log_volume_eV": 1.97, "log_moment_slope_with_log_volume": 0.06, "hydrostatic_bulk_modulus_GPa": 23.0}, "structure": {"cell": {"a": 4.314, "b": 14.821, "c": 11.441}, "sites": [["Rb", "4c", 0, 0.2572, 0.25], ["Ce", "4a", 0, 0, 0], ["Mn", "4c", 0, 0.5375, 0.25], ["Se", "4c", 0, 0.9408, 0.25], ["Se", "8f", 0, 0.372, 0.567]], "relaxed_in": "r²SCAN+rVV10", "starting_structure": "a calculated one from the Alexandria database"}, "ground_state": {"method": "r²SCAN+rVV10", "program": "dft", "energy_above_hull_meV_per_atom": 15, "band_gap_eV": 0.86, "magnetic_order": "antiferromagnetic"}, "notes_on_the_results": {"notes": ["With 2% less and more volume (steps of 0.02 in ln V), and the shape and atoms relaxed, in the same magnetic order, the pressure changes by +0.49 and −0.43 GPa, which is a bulk modulus of 23.0 GPa. Each 1% of volume changes a by 0.17%, b by 0.62% and c by 0.21%.", "The r²SCAN+rVV10 gap changes by −41 meV when squeezed and by +39 meV when stretched, so dE/d ln V is 1.99 eV and dE/dP is −86.8 meV per GPa.", "The least direct gap changes by −41 meV when squeezed and by +38 meV when stretched, so its dE/d ln V is 1.97 eV and its dE/dP is −85.8 meV per GPa.", "The integral of the spin density's size, which is 0.99 μB per atom, changes by −0.13% when squeezed and by +0.12% when stretched, so d ln m/d ln V is 0.06.", "The remaining notes are on the crystal's structure and ground state.", "Beside the open 4f shell of trivalent Ce, the gap in r²SCAN+rVV10 usually opens at the 4f levels, and one of this size was typically a third of HSE06's in our tests."]}, "run_times": {"this_property": ["r²SCAN+rVV10 relaxation in a fixed cell, 7 runs (24 atoms, 60 k-points, spin-polarised): from 4.3 min (1 step) to 13 min (6 steps) on 16 vCPUs (Intel Xeon), summing to 68 min.", "r²SCAN+rVV10 single point with band energies, 3 runs (24 atoms, 60 k-points, bands at 57 k-points, spin-polarised): 2.2 to 5.0 min each on 16 vCPUs (Intel Xeon), summing to 11 min.", "Together these used 21 vCPU-hours."]}}